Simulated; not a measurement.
{"formula": "EuPuF6", "space_group": "R-3m", "property": "orbital make-up of the electronic states", "method": {"name": "r²SCAN+U (U = 1 eV on Pu), with Löwdin's projections of the states", "program": "dft", "known_error": "We haven't tested it with a U on an f shell, and without a U another choice of orbitals often changes a share by 10 to 60% of itself, and typically moves a centre by 0.1 eV, or by 0.3 for an early metal's d and 0.7 for a metal's p."}, "notes": ["The DFT code projects the states on free atoms' orbitals, made orthogonal by Löwdin's method, and our own script averages over energy, so counts and shares are approximate.", "A shell's centre is the mean energy of the middle 80% of its filled states, over all its element's atoms, and its marks are the means around their 10% and 90% points. Its count includes its share of the bonds, so a formally empty shell has one too.", "What a shell has below the lowest energy that is counted, as in the 2s bands of N, O and F, is left out, so its count can be short.", "Energies are from the Fermi level, and states are counted down to −12 eV. A shell may have gaps between its marks, so its centre is a mean and needn't be a level. Weight in a distant band can pull a mark far out, and the centre too.", "The U lowers the filled states of the shell that it acts on and raises the empty ones, so these figures depend on its size.", "In reality the 5f states of Pu are much changed by spin–orbit coupling and by correlation, which are left out, so their figures are only a rough guide.", "Densities of states are of both spins, and are converged to about 5%, except beside narrow peaks and in dips. Those at the Fermi level are averaged over about 0.1 eV, so beside a steep edge they take in its tail.", "The rest of the states lies in shells that aren't named, such as most elements' outer s, or in no orbital, as between the atoms. Most metals' empty p shells aren't projected on, so their neighbours' counts and shares take in part of that weight.", "The d shells of Eu and Pu are wide enough to take in part of the neighbours' states, so their weight in the filled states and at the Fermi level can be too high.", "These states are calculated without spin–orbit coupling, which would split Eu 4f.", "The remaining notes are on the crystal's structure and ground state.", "r²SCAN can make the volume of a compound of divalent Eu 5% too small. It also binds trivalent Eu too weakly, by about 0.6 eV for each Eu atom beyond its usual error, in our test against measurement.", "r²SCAN+U can choose the wrong magnetic order, or give one to a crystal that really has none."], "caution": "The crystal's structure or ground state is in some doubt; see the notes after the results.", "values": {"filled_shells": {"Eu 5d": {"electrons_per_atom": 0.7, "centre_eV": -5.7, "lower_mark_eV": -6.7, "upper_mark_eV": -5.0}, "Eu 4f": {"electrons_per_atom": 6.5, "centre_eV": -0.81, "lower_mark_eV": -1.2, "upper_mark_eV": -0.4}, "Pu 6d": {"electrons_per_atom": 0.9, "centre_eV": -5.81, "lower_mark_eV": -6.7, "upper_mark_eV": -5.3}, "Pu 5f": {"electrons_per_atom": 4.9, "centre_eV": -1.89, "lower_mark_eV": -4.8, "upper_mark_eV": -0.6}, "F 2p": {"electrons_per_atom": 5.5, "centre_eV": -5.27, "lower_mark_eV": -6.3, "upper_mark_eV": -4.7}}, "states_at_the_fermi_level_per_eV_per_atom": 1.02, "mean_states_per_eV_per_atom_in_ranges_from_the_fermi_level": {"−1.5 to 0 eV": 0.61, "−0.3 to 0 eV": 0.42, "0 to 0.3 eV": 0.41, "0 to 1.5 eV": 0.25}, "shares_at_the_fermi_level_percent": {"Eu 4f": 49, "Pu 5f": 47, "F 2p": 3, "the rest": 1}, "states_at_the_fermi_level_per_eV_per_atom_of_its_element": {"Eu 5d": 0.007, "Eu 4f": 3.99, "Pu 6d": 0.003, "Pu 5f": 3.83, "F 2p": 0.04}}, "structure": {"cell": {"a": 6.313, "c": 16.251}, "sites": [["Eu", "3a", 0, 0, 0], ["Pu", "3b", 0, 0, 0.5], ["F", "18h", 0.1614, 0.8386, 0.5844]], "relaxed_in": "r²SCAN+U (U = 1 eV on Pu)", "starting_structure": "a calculated one from the Alexandria database"}, "ground_state": {"method": "r²SCAN+U", "program": "dft", "energy_above_hull_meV_per_atom": 121, "magnetic_order": "ferromagnetic"}, "notes_on_the_results": {"notes": ["Within 1.5 eV of the Fermi level the density of states, per eV and atom and averaged over about 0.1 eV, is highest (1.49) at −1.00 eV. It stays above half of that from −1.18 to −0.93 eV. Unaveraged, it is under 0.002, as in a gap or a very light band, from about +0.23 to +1.28 eV.", "The remaining notes are on the crystal's structure and ground state.", "The crystal's relaxation began in space group Fm-3m with 8 atoms in the primitive cell, and didn't keep that symmetry.", "The ground state's moments on plutonium are the spins alone, without the orbital moments that spin–orbit coupling brings. The real moments on plutonium, and their order, may be quite different, or they may vanish.", "Its Eu has a moment of about 6 μB, which marks it as trivalent, or nearly so. The real trivalent ion has no moment in its ground state, since its orbital moment, which is left out here, cancels its spin. r²SCAN+U also puts its one empty majority-spin 4f level at or just above the Fermi level, which closes any real gap or makes it far too narrow.", "The electrons with a U may settle in several states, and this is the lowest that a search found in this cell. An order of f orbitals can distort a crystal far more here than it really does.", "r²SCAN puts europium's filled 4f states too high, which often closes a gap, and then makes its magnetic order unreliable. In that functional the crystal's electrons nearly fill whole bands, so the real one may well be a semiconductor.", "Spin–orbit coupling takes the ground state's density of states at the Fermi level from 1.02 to 0.24 per eV per atom. So large a change may come from a sharp peak, and is then unreliable."]}, "run_times": {"this_property": ["r²SCAN+U single point with density of states (8 atoms, 7×7×7 k-mesh, 13×13×13 k-mesh for the density of states, spin-polarised): 51 s on 16 vCPUs (Intel Xeon)."]}}